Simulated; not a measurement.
{"formula": "Ba3ZnPtO6", "space_group": "R-3c", "property": "point defect", "of": {"defect": "Pt vacancy"}, "method": {"name": "r²SCAN supercell at one k-point, searched from several starting structures in PBEsol, corrected for its size, and set against HSE06's band edges", "program": "VASP 6.6.1, with our DFT code for the band edges and the permittivity, and pydefect 0.10.1 for the correction", "known_error": "This sort of defect wasn't checked systematically, but donors' levels deeper than 0.1 eV were 0.4 eV from measured ones on average, and anion vacancies' 0.6 eV, and localised holes were up to 0.8 eV too deep; formation energies were 0.5 eV off for Schottky and Frenkel pairs, nearly all in halides, and a like calculation of neutral oxygen vacancies was 0.8 eV off."}, "notes": ["Charges from +2 to −4 were calculated, in a supercell of 66 atoms whose images lie 10.1 Å apart. There, at one mean-value k-point, away from Γ, VASP relaxed 30 defect structures with PBEsol, and then, with r²SCAN, the best at each charge that the defect held. A relaxation stops, often at its first step in the second functional, once it is predicted to gain under 4 meV more in the first or 8 meV in the second, and that gain is counted. One that runs out of steps may have up to 50 meV left. The size correction (after Kumagai and Oba) uses a static permittivity of 15.1 to 15.2 by axis.", "At a charge of −2 or above, the vacancy's holes can bond the anions around it in many ways. So further starting structures brought those anions together, or moved one towards the empty site. The most promising new structures, if any, were also relaxed in r²SCAN, and count where it finds them clearly lower. A still lower one isn't ruled out.", "The remaining notes are on the crystal's structure and ground state.", "In our tests on compounds of Rh, Ir, Pd, Pt or Au with oxygen or a halogen, the gap in r²SCAN was typically 30 to 50% narrower than HSE06's, which may itself be too wide.", "With spin–orbit coupling a gap in r²SCAN is usually too narrow, so it needn't be nearer the real one than the gap without."], "caution": "Some of these results are doubtful; see the notes after them.", "values": {"host_band_gap_eV": 4.31, "stable_charges": [2, 0, -3, -4], "further_charges_may_be_stable": true, "transition_levels": [{"charges": "+2/0", "above_valence_band_eV": 0.29, "below_conduction_band_eV": 4.02}, {"charges": "0/-3", "above_valence_band_eV": 0.77, "below_conduction_band_eV": 3.54}, {"charges": "-3/-4", "above_valence_band_eV": 1.6, "below_conduction_band_eV": 2.71, "kind": "hole localised at the defect"}], "formation_energy_with_fermi_level_at_valence_band_top_eV": {"+2": 4.51, "0": 5.1, "-2": 6.72, "-3": 7.42, "-4": 9.02}, "formation_energy_with_fermi_level_in_mid_gap_eV": 0.4, "growth_for_these_energies": {"favours_the_defect": "most", "chemical_potentials_from_elements_at_0_K_eV": {"Pt": -1.35}, "in_equilibrium_with": ["O₂ gas at 1000 K and 1 bar", "solid Ba₄PtO₆ from the Materials Project", "solid Ba₂ZnO₃ from the Materials Project"]}, "opposite_growth": {"chemical_potentials_from_elements_at_0_K_eV": {"Pt": 0.0}, "in_equilibrium_with": ["elemental Pt"], "adds_to_formation_energy_eV": 1.35}, "unpaired_electrons": {"+2": 0, "0": 0, "-3": 1, "-4": 0}, "capture_of_a_carrier": {"charge_before": -3, "captures": "electron", "zero_phonon_line_eV": 2.72, "relaxation_energy_eV": 0.78, "mean_phonon_energy_meV": 67, "huang_rhys_factor": 11.7, "classical_barrier_to_nonradiative_capture_eV": 1.21, "emission_peak_if_radiative_eV": 1.94, "emission_width_at_300_K_eV": 0.58}}, "structure": {"cell": {"a": 10.118, "c": 11.49}, "sites": [["Ba", "18e", 0.3621, 0, 0.25], ["Zn", "6a", 0, 0, 0.25], ["Pt", "6b", 0, 0, 0], ["O", "36f", 0.0161, 0.1619, 0.3856]], "relaxed_in": "r²SCAN", "starting_structure": "a guess, made by putting other elements into another crystal's structure, and relaxing or resizing it with learned potentials"}, "ground_state": {"method": "r²SCAN", "program": "our DFT code", "energy_above_hull_meV_per_atom": 0, "magnetic_order": "none"}, "notes_on_the_results": {"notes": ["Aligned by the mean electrostatic potential, HSE06's valence-band top lies 0.87 eV below r²SCAN's, and its conduction-band bottom 0.49 eV above r²SCAN's, whose gap is 2.94 eV with the supercell's settings. These values leave out spin–orbit coupling, which narrows the ground state's gap by 0.10 eV. Unless it is said below, a deep level stays put while those edges move, so its depth changes by that edge's shift.", "The level (+2/0) is where those two charges cross, but the charge +1 may be stable between them, since its electron might trap itself in so polar a crystal, and no distortion that would trap it was calculated. The charge of 0 may not be stable at all, since the state at a charge of +1 may lie lower. The level (0/−3) is where those two charges cross, but the charge −1 may be stable between them, since its hole might trap itself in so polar a crystal, and no distortion that would trap it was calculated. The charge of 0 may not be stable at all, since the state at a charge of −1 may lie lower. At the level (−3/−4) the hole is localised on a single Pt (one with 6 O neighbours). Its energy is taken from the orbital that it empties, in the distorted cell with that orbital filled, since r²SCAN would spread it out, and moves with the valence-band top from r²SCAN to HSE06.", "At a charge of −4, one Zn atom nearby moves 1.3 Å towards the site, and then has 3 O at 1.88 Å, while one other Zn atom moves 1.3 Å towards the site. At a charge of 0, one O atom nearby moves 1.5 Å towards the site, and then has 2 O at 1.47 to 1.51 Å. At a charge of +2, one O atom nearby moves 2.1 Å, and then has 1 O at 1.49 Å, while one other O atom moves 1.6 Å towards the site, and 5 atoms have between them formed 3 O–O bonds of 1.46 to 1.50 Å. At a charge of −3 the defect has the localised hole. 52% of its orbital is on one Pt, with 39% in all on four O nearby. The Pt's 6 bonds to O, of 2.06 Å, shorten by between 0.01 and 0.07 Å.", "At a charge of −2 it or the atoms near it can rearrange, but the best such structure that was found misses being stable by 0.07 eV where it comes nearest: one O atom nearby moves 1.8 Å, and then has 1 O at 1.51 Å.", "At a charge of −3 the defect can capture an electron from the conduction-band bottom, which frees 2.72 eV. The atoms then move, by 1.7 amu^½ Å in mass-weighted distance, and give 0.78 eV to phonons, so the emission peaks at 1.94 eV. Of that relaxation, 0.44 eV is the correction for the cell's size, mostly for the ions' polarisation beyond it. The motion and its forces are only those within the cell. By the forces that set off that motion, the phonons' mean energy is 67 meV, and so the Huang–Rhys factor is 12. That makes the band 0.53 eV wide at half its height in the cold, and 0.58 eV at 300 K. The two states' parabolas cross 1.2 eV up, which is the classical barrier to capture without light. Any error in HSE06's gap passes into these energies. Stiff modes rule the phonons' mean energy, so the Huang–Rhys factor is a lower bound. The electron is taken from its band's edge, though by this method it first traps itself in this crystal, by 1.22 eV, which would lower the zero-phonon line by as much. In our tests in GaN, this method's emission peaks were 0.15 to 0.9 eV too low.", "These further numbers aren't settled. By r²SCAN's own states, at +2, 0, −2, −3 and −4, without the trapped one, (0/−2) lies 0.81 eV above the valence-band top. With a calculated band mass of 5.6 free-electron masses, a hydrogen-like model would bind the electron at a charge of +1 by roughly 1.3 eV, though it doesn't hold for so tight an orbit. With a calculated band mass of 2.1 free-electron masses, a hydrogen-like model would bind the hole at a charge of −1 by roughly 0.49 eV, though it doesn't hold for so tight an orbit.", "By this method a hole also traps itself in the perfect crystal, by 0.35 eV, so no more than the rest of its depth binds it to the defect.", "O₂ is taken as no richer than at 1000 K and 1 bar, and all else is at 0 K. With the Fermi level less than 2.06 eV below the conduction-band bottom its energy is below zero, so it would form until it had pushed the Fermi level back.", "The size correction reaches 2.9 eV, so the energy at a charge of −4 is less sure. The level (+2/0) lies inside r²SCAN's own valence band, and would leave the gap if it moved with that edge to HSE06's. By this method, the last hole at a charge of +2 is bound hardly more deeply, if at all, than one that traps itself in the perfect crystal, which gains 0.35 eV with its self-interaction avoided. So it may belong or pass to the host, and that charge may not be stable. Only the nearest neighbours are listed, so longer bonds may be left out. In such a compound of Pt, HSE06's gap may be too wide as well as too narrow, and the levels' depths err with it. The edges' error also passes into the formation energies of charged states, and of those with a shallow or localised carrier."]}, "run_times": {"this_property": ["Our DFT code, r²SCAN single point (22 atoms, 32 k-points): 15 s on 4 vCPUs (Intel Xeon).", "Our DFT code, HSE06 single point with band energies (22 atoms, 3×3×3 k-mesh, bands at 1 k-point): 57 s on 16 vCPUs (Intel Xeon).", "Our DFT code, r²SCAN single point with band energies (22 atoms, 54 k-points, bands at 4 k-points): 23 s on 4 vCPUs (Intel Xeon).", "Our DFT code, r²SCAN DFPT Γ-point phonons, permittivity and Born charges with their ground state (22 atoms, 32 k-points, further k-points of its own for the field's response): 36 s on 16 vCPUs (AMD EPYC).", "pydefect, finite-size charge corrections, 30 runs: 2 to 5 s each on 4 vCPUs, summing to 72 s.", "Its runs, timed or not, include those on the perfect crystal, and any on an element, but not those behind its hull of competing phases."]}}